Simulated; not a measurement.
{"formula": "Li4I3Br", "space_group": "Pmn2_1", "property": "relaxed structure and formation energy", "method": {"name": "r²SCAN+rVV10", "program": "our DFT code"}, "notes": ["A learned potential took the relaxation's first steps, and DFT finished it. No distortion of lower symmetry was looked for, except any that an order of spins or orbitals brings, so the crystal may be unstable against one.", "The values with spin–orbit coupling rest on a further run, with no atom moved. All the others leave it out. In our tests on six compounds, our DFT code and VASP differed by 0.01 eV per atom on average in the coupling's effect on the formation energy.", "The hull is built from a list of measured and predicted phases of these elements, in the same method. Most of those were relaxed by a learned potential and then loosely by DFT, which in a few left the potential's cell as it was.", "A label such as Li1 counts that element's sites, in the structure's order.", "The formation energy is relative to bcc Li, solid I₂ and solid Br₂.", "Our list of phases has no other structure of this formula, so none was compared.", "The gap of a halide in r²SCAN+rVV10 is typically 25 to 35% too narrow, by our tests.", "With spin–orbit coupling a gap in r²SCAN+rVV10 is usually too narrow, so it needn't be nearer the real one than the gap without."], "structure": {"cell": {"a": 8.819, "b": 7.637, "c": 7.138}, "sites": [["Li", "2a", 0, 0.1438, 0], ["Li", "2a", 0, 0.8281, 0.4668], ["Li", "4b", 0.2365, 0.6753, 0.0006], ["I", "2a", 0, 0.1602, 0.6139], ["I", "4b", 0.2491, 0.3315, 0.1146], ["Br", "2a", 0, 0.8305, 0.1135]], "relaxed_in": "r²SCAN+rVV10", "before_relaxation": {"source": "a calculated one from the Alexandria database", "space_group": "Pmn2_1", "cell": {"a": 8.936, "b": 7.765, "c": 7.248}, "sites": [["Li", "2a", 0, 0.1438, 0], ["Li", "2a", 0, 0.8296, 0.4688], ["Li", "4b", 0.2372, 0.6741, 0.001], ["I", "2a", 0, 0.1608, 0.6146], ["I", "4b", 0.2491, 0.3313, 0.1153], ["Br", "2a", 0, 0.8302, 0.1144]]}}, "values": {"formation_energy_eV_per_atom": -1.451, "energy_above_hull_meV_per_atom": 7, "cohesive_energy_eV_per_atom": 2.99, "band_gap_eV": 5.05, "gap_is_direct": true, "least_direct_gap_eV": 5.05, "density_g_per_cm3": 3.37, "volume_Å3_per_atom": 30.05, "magnetic_order": "none", "formation_energy_with_spin_orbit_eV_per_atom": -1.438, "band_gap_with_spin_orbit_eV": 4.74, "least_direct_gap_with_spin_orbit_eV": 4.74, "dimensions_of_bonding": 3, "is_polar": true, "nearest_neighbours_Å": {"Li–Br": 2.52, "Li–I": 2.74}, "neighbours": {"Li1": "1 Br at 2.53 Å and 3 I (2 at 2.75 and 1 at 2.76 Å) [LiBrI₃ tetrahedron, angles 106 to 113°]", "Li2": "1 Br at 2.52 Å and 3 I (2 at 2.74 and 1 at 2.75 Å) [LiBrI₃ tetrahedron, angles 105 to 113°]", "Li3": "1 Br at 2.53 Å and 3 I (1 at 2.75 and 2 at 2.76 Å) [LiBrI₃ tetrahedron, angles 105 to 113°]", "I1": "4 Li (1 at 2.75 and 3 at 2.76 Å)", "I2": "4 Li (1 at 2.74, 2 at 2.75 and 1 at 2.76 Å)", "Br": "4 Li (1 at 2.52 and 3 at 2.53 Å)"}, "lowest_mixture_of_other_formulas": [{"formula": "LiI", "space_group": "Fm-3m", "share_of_atoms": 0.75, "formation_energy_eV_per_atom": -1.365, "structure_is_from": "the Materials Project"}, {"formula": "LiBr", "space_group": "Fm-3m", "share_of_atoms": 0.25, "formation_energy_eV_per_atom": -1.736, "structure_is_from": "the Materials Project"}], "energy_above_that_mixture_meV_per_atom": 7}, "notes_on_the_results": {"notes": ["Through its 3 I and 1 Br, each Li shares corners with 12 Li (Li–Br/I–Li 107 to 115°).", "The relaxed crystal is itself among the listed phases, one from Alexandria.", "No moments survive from a start with parallel spins.", "The band gap is direct, at Γ."], "on_the_method": {"known_error": "On compounds with a large volume per atom in our tests, it missed measured formation enthalpies by 0.06 eV per atom and volumes by 1.7% on average. Its competing phases and elements may have used any of our builds. Put on one zero, their energies agreed within 0.13 meV per atom in nine of ten, but about one magnetic run in fifty ended in another state."}}, "run_times": {"relaxation_and_ground_state": ["The learned potential PET-MAD, first guess at the structure, which DFT may not use (16 atoms): 14 s on 4 vCPUs (AMD EPYC).", "Our DFT code, r²SCAN+rVV10 single point, 2 runs (16 atoms): 22 s (3×3×3 k-mesh) and 45 s (24 k-points, spin-polarised) on 4 vCPUs (Intel Xeon).", "Our DFT code, r²SCAN+rVV10 single point (16 atoms, 96 k-points): 13 s on 16 vCPUs (Intel Xeon).", "Our DFT code, r²SCAN+rVV10 relaxation (16 atoms, 24 k-points, 4 steps): 16 s on 16 vCPUs (Intel Xeon).", "Our DFT code, r²SCAN+rVV10 single point with band energies (16 atoms, 24 k-points, bands at 57 k-points): 25 s on 16 vCPUs (Intel Xeon).", "Our DFT code, r²SCAN+rVV10 single point with band energies (16 atoms, 24 k-points, bands at 4 k-points): 24 s on 4 vCPUs (Intel Xeon).", "Our DFT code, r²SCAN+rVV10+SOC single point with band energies, 2 runs (16 atoms, 3×3×3 k-mesh): 26 s (with a search for the band edges over many further k-points) and 34 s (bands at 12 k-points) on 16 vCPUs (Intel Xeon).", "Together these used 37 vCPU-minutes."]}}